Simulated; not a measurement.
{"formula": "Ca2LaFe3O8", "space_group": "Pmc2_1", "property": "magnetic ground state among collinear orders", "method": {"name": "r²SCAN+U (U = 2.5 eV on Fe)", "program": "dft", "known_error": "On oxides and halides with a U in our tests, it told rightly whether a magnet has a net moment or is an antiferromagnet in 158 of 184, missed measured ordered moments by 0.3 μB on average, and gave an order to 10 of 11 that really have none. Its competing phases and elements may have used any of our builds. Put on one zero, their energies agreed within 0.13 meV per atom in nine of ten, but about one magnetic run in fifty ended in another state."}, "notes": ["The moments are spins alone, and a site's is that within a sphere whose radius is about 0.4 of its atom's shortest bond.", "A label such as Fe1 counts that element's sites, in the structure's order.", "In our tests on oxides, the gap in r²SCAN with a U missed measured ones by 0.5 eV on average, and was about as often too wide as too narrow."], "caution": "Some of these results are doubtful; see the notes after them.", "values": {"magnetic_order": "antiferromagnetic", "kind_of_order_is_decided_in_this_method": true, "net_moment_μB_per_formula_unit": 0.0, "site_moments_μB": {"Fe1": [3.68, -3.68], "Fe2": [3.87, -3.87], "O5": [0.11, -0.11]}, "list_of_orders": [{"order": "the ground state's order (spins opposed in all of the Fe1–Fe1 pairs at 3.47 Å, all of the Fe1–Fe2 pairs at 3.66 Å, all of the Fe2–Fe2 pairs at 3.86 Å, all at 3.98 Å and all at 4.02 Å)", "energy_meV_per_magnetic_atom": -231}, {"order": "spins opposed in all of the Fe1–Fe1 pairs at 3.47 Å, half of the Fe1–Fe2 pairs at 3.66 Å, all of the Fe2–Fe2 pairs at 3.86 Å, all at 3.98 Å and all at 4.02 Å", "energy_meV_per_magnetic_atom": -208}, {"order": "spins opposed in all of the Fe1–Fe1 pairs at 3.47 Å, all of the Fe1–Fe2 pairs at 3.66 Å, all of the Fe2–Fe2 pairs at 3.86 Å, none at 3.98 Å and all at 4.02 Å", "energy_meV_per_magnetic_atom": -205}, {"order": "parallel spins", "energy_meV_per_magnetic_atom": 0}]}, "structure": {"cell": {"a": 11.225, "b": 5.586, "c": 5.513}, "sites": [["Ca", "4c", 0.3158, 0.2269, 0], ["La", "2a", 0, 0.241, 0.0608], ["Fe", "2b", 0.5, 0.3145, 0.4804], ["Fe", "4c", 0.1768, 0.2601, 0.5332], ["O", "2a", 0, 0.3253, 0.5241], ["O", "2b", 0.5, 0.3788, 0.1379], ["O", "4c", 0.1485, 0.0244, 0.81], ["O", "4c", 0.2019, 0.4689, 0.2536], ["O", "4c", 0.358, 0.1708, 0.5684]], "relaxed_in": "r²SCAN+U (U = 2.5 eV on Fe)", "starting_structure": "a calculated one from the Open Quantum Materials Database"}, "ground_state": {"method": "r²SCAN+U", "program": "dft", "energy_above_hull_meV_per_atom": 0}, "notes_on_the_results": {"notes": ["By their coarse meshes of k-points, the list's energies can be several meV off.", "Spins are opposed in all of the Fe1–Fe1 pairs at 3.45 Å and in all of the Fe1–Fe2 pairs at 3.65 Å. The pairs that O bridges at over 140° are Fe–O–Fe at 3.84 to 4.00 Å (158 to 159°), all opposed.", "This is the lowest state found from 27 collinear starts. The list's distances and energies, per Fe, are from rougher runs with fewer k-points, on the structure relaxed from parallel spins. With the two compared states relaxed and with the full k-points, this state lies 240 meV per Fe below parallel spins. The list leaves out further states, from −190 up."]}}